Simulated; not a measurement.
{"formula": "P2S7", "space_group": "P-1", "property": "Seebeck coefficient against doping and temperature", "of": {"carriers": "electrons"}, "method": {"name": "Boltzmann equation at a constant relaxation time, on r²SCAN's bands with spin–orbit coupling and without rVV10", "program": "The DFT code and BoltzTraP2 26.3.1", "known_error": "In our only tests with gaps over 1 eV in r²SCAN, on three oxides and TiCoSb, whose gaps reach 2.2 eV, it fell short of all 14 measured coefficients, typically by a third. Our checks add no k-points between the lines that a note describes, so a value can occasionally be off by several times what they show, above all where many bands cross near an edge, as in a supercell."}, "notes": ["Each mass is that of one parabolic band with as many electrons and the same conductivity or Seebeck coefficient.", "While one sign of carrier conducts, the coefficient depends on how the relaxation time changes with energy, and not on its length. The second set of values has scattering in proportion to the density of states, which in doped crystals missed measurements by more, nearly always falling short, and sometimes had the wrong sign.", "The highest power factor is sought among the dopings of 10¹⁷ to 10²¹ per cm³ that give the coefficient the carriers' own sign, and leave the Fermi level within 0.5 eV of the gap.", "Doping only moves the Fermi level in the static crystal's bands, which is crude at 10²¹ per cm³. Phonon drag and polarons are left out, and whether the crystal can be so doped or so heated isn't calculated.", "The remaining notes are on the crystal's structure and ground state.", "The gap in r²SCAN+rVV10 is typically 20 to 30% too narrow, by our tests."], "caution": "Some of these results are doubtful; see the notes after them.", "values": {"net_doping_per_cm3": [1e+18, 1e+19, 1e+20, 1e+21], "seebeck_coefficient_microvolt_per_K": {"300 K": [-575, -377, -185, -64], "600 K": [-665, -467, -272, -112], "900 K": [-719, -520, -324, -143]}, "seebeck_coefficient_with_scattering_by_density_of_states_microvolt_per_K": {"300 K": [-546, -348, -155, -5], "600 K": [-614, -416, -220, -53], "900 K": [-665, -467, -270, -97]}, "seebeck_coefficient_by_axis_microvolt_per_K": {"best conducting": {"300 K": [-580, -382, -188, -58], "600 K": [-664, -466, -271, -110], "900 K": [-718, -520, -323, -144]}, "second": {"300 K": [-567, -369, -176, -77], "600 K": [-665, -468, -274, -118], "900 K": [-720, -522, -326, -142]}, "third": {"300 K": [-558, -361, -182, -85], "600 K": [-679, -482, -290, -116], "900 K": [-726, -527, -331, -137]}}, "conductivity_over_relaxation_time_1e18_per_ohm_m_s": {"300 K": [0.016, 0.16, 1.6, 11], "600 K": [0.013, 0.13, 1.3, 10], "900 K": [0.011, 0.11, 1.1, 9.3]}, "conductivity_over_relaxation_time_by_axis_1e18_per_ohm_m_s": {"best conducting": {"300 K": [0.033, 0.32, 3.2, 23], "600 K": [0.027, 0.27, 2.6, 21], "900 K": [0.023, 0.23, 2.2, 19]}, "second": {"300 K": [0.016, 0.15, 1.4, 10], "600 K": [0.012, 0.12, 1.2, 9.7], "900 K": [0.01, 0.1, 1.0, 8.7]}, "third": {"300 K": [0.00085, 0.0084, 0.073, 0.78], "600 K": [0.00071, 0.0071, 0.07, 0.66], "900 K": [0.00063, 0.0063, 0.062, 0.56]}}, "undoped_seebeck_coefficient_microvolt_per_K": {"900 K": -274}, "undoped_seebeck_coefficient_with_scattering_by_density_of_states_microvolt_per_K": {"900 K": -595}, "undoped_seebeck_coefficient_by_axis_microvolt_per_K": {"best conducting": {"900 K": 324}, "second": {"900 K": -1093}, "third": {"900 K": 852}}, "undoped_conductivity_over_relaxation_time_1e18_per_ohm_m_s": {"900 K": 2.4e-05}, "undoped_conductivity_over_relaxation_time_by_axis_1e18_per_ohm_m_s": {"best conducting": {"900 K": 3.6e-05}, "second": {"900 K": 3.2e-05}, "third": {"900 K": 4.3e-06}}, "undoped_carriers_of_each_sign_per_cm3": {"900 K": 1300000000000000.0}, "fermi_level_above_the_conduction_band_bottom_eV": {"300 K": [-0.11, -0.05, 0.02, 0.16], "600 K": [-0.28, -0.16, -0.04, 0.14], "900 K": [-0.48, -0.3, -0.11, 0.1]}, "conductivity_mass_in_electron_masses": {"300 K": [1.7, 1.7, 1.8, 2.5], "600 K": [2.1, 2.1, 2.2, 2.7], "900 K": [2.5, 2.5, 2.6, 3.0]}, "seebeck_mass_in_electron_masses": {"300 K": [1.9, 1.9, 1.8, 2.2], "600 K": [1.9, 1.9, 1.9, 2.1], "900 K": [1.9, 1.9, 1.9, 1.9]}, "highest_power_factor_over_relaxation_time_1e10_W_per_m_K2_s": {"300 K": 5.4, "600 K": 14, "900 K": 20}, "doping_at_that_power_factor_per_cm3": {"300 K": 1e+20, "600 K": 6e+20, "900 K": 7e+20}, "seebeck_coefficient_at_that_power_factor_microvolt_per_K": {"300 K": -164, "600 K": -138, "900 K": -168}, "gap_of_these_bands_eV": 2.04}, "structure": {"cell": {"a": 6.018, "b": 6.497, "c": 11.102, "alpha": 82.86, "beta": 89.82, "gamma": 85.2}, "sites": [["P", "2i", 0.0546, 0.1703, 0.0644], ["P", "2i", 0.3698, 0.198, 0.5056], ["S", "2i", 0.1567, 0.8474, 0.087], ["S", "2i", 0.1489, 0.7716, 0.7863], ["S", "2i", 0.2426, 0.2507, 0.6774], ["S", "2i", 0.2836, 0.3618, 0.0487], ["S", "2i", 0.2728, 0.4318, 0.3891], ["S", "2i", 0.2834, 0.9, 0.472], ["S", "2i", 0.3747, 0.9915, 0.7872]], "relaxed_in": "r²SCAN+rVV10", "starting_structure": "a calculated one from the Materials Project"}, "ground_state": {"method": "r²SCAN+rVV10", "program": "dft", "energy_above_hull_meV_per_atom": 0, "magnetic_order": "none"}, "notes_on_the_results": {"notes": ["The bands have a gap of 2.04 eV, against a gap of 2.04 eV without spin–orbit coupling.", "Within 0.3 eV of their bottom, the conduction bands have minima at the zone-boundary point k = (0.5, 0, −0.5) (one valley) and at the zone-boundary point k = (0.5, 0, −0.5) (one valley, 0.17 eV higher). Here k is in the reciprocal axes of the conventional cell. Valleys with a barrier of under 15 meV between them count as one. Where two bands cross, the interpolation can make the crossing look like a valley.", "The sums count the calculated bands' states within 1.2 eV of the band edges, with BoltzTraP2's limit on the Fermi function's argument (fd._FD_XMAX) set to 60. For the second set, our script finds the mean squared velocity at each energy in bins of 0.005 meV, on up to eight randomly shifted k-meshes.", "BoltzTraP2 interpolated the bands from 1,147 k-points that symmetry leaves distinct, and misses further points near the edges by about 1 meV. The crystal's lattice planes lie up to 11.0 Å apart, so each k-point near a band edge was put on a line of 16 across the zone, at right angles to those planes. As a check, the sums were repeated with lines of half as many, and with a Fourier series that is smoother from one line to the next, each time with other random shifts. That changes the given tables of Seebeck coefficients and conductivities by 2% or less, with a coefficient's size taken as at least 86 μV/K and at most 500.", "The undoped values hang on the gap, and the coefficient above all on the assumption that electrons and holes have the same relaxation time. At 900 K they hold only for a perfect crystal, since a real one's defects can outnumber so few carriers. At 300 and 600 K so few carriers cross the gap that they aren't given.", "The values without an axis are for grains of all orientations side by side. In so low a symmetry the axes are the conductivity's principal ones, which are found anew at each doping and temperature. It can conduct under 5% as well along the third as it does at best, so the coefficient there is of little use."]}, "run_times": {"this_property": ["r²SCAN single point (18 atoms, 24 k-points): 8 s on 4 vCPUs (AMD EPYC).", "r²SCAN single point (18 atoms, 100 k-points): 7 s on 16 vCPUs (AMD EPYC).", "r²SCAN single point with band energies, 3 runs (18 atoms, 24 k-points): from 5 s (bands at 15 k-points) to 11 s (bands at 131 k-points) on 16 vCPUs (AMD EPYC), summing to 22 s.", "r²SCAN+SOC single point with band energies, 2 runs (18 atoms, 24 k-points): 28 s (bands at 51 k-points) and 81 s (bands at 242 k-points) on 16 vCPUs (AMD EPYC).", "r²SCAN+SOC single point with band energies, 4 runs (18 atoms, 24 k-points, bands at 225 k-points): 65 s to 3.0 min each on 16 vCPUs (Intel Xeon), summing to 7.9 min.", "BoltzTraP2, band interpolation and Boltzmann transport, 3 runs (18 atoms, 16 bands): from 21 s (575 irreducible k-points) to 39 s (1,147 irreducible k-points) on 4 vCPUs (Intel Xeon), summing to 99 s.", "BoltzTraP2, band interpolation and search for valleys (18 atoms, 16 bands, 253 irreducible k-points): 2 s on 4 vCPUs (Intel Xeon).", "Together these used 2.8 vCPU-hours."]}}